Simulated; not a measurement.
{"material": "amorphous SiO₂/largely crystalline HfO₂ with an oxide layer of 75% W and 25% Na", "family": "dipole layers between amorphous silica and largely crystalline hafnia", "design": {"dopant": "W", "codopant": "Na", "share": 25}, "added_cations_1e14_per_cm2": {"Na": 1.81, "W": 5.44}, "method": "Learned potentials made this structure. NEP89 quenched the two films, and PET-MAD relaxed them, and then, with every mass set to 25 u, melted the middle of the stack at 5000 K, held it at 3200 K for 4.5 ps, cooled it to 1400 K in 9 ps and then to 100 K, and relaxed it. r²SCAN at 500 eV (PAW, Γ point, dipole correction) then relaxed it for up to 12 steps, towards 0.12 eV/Å. Atoms tagged 0 stayed where the potentials put them, and those tagged 2 moved as one body. The undoped stacks' and crystalline oxides' values were calculated beforehand in the DFT code, with the same PAW files. A threshold shift is the vacuum step of a blank, which is the same stack with a layer of HfO₂, less this stack's.", "check_against_measurements": "This method missed its check: for six elements, differences between mean shifts were 0.32 V off, where 0.25 was allowed and predicting no change gives 0.44. That supports a large change's direction, and not its size. The other quantities are unchecked. No measured shift was compared for Na. No measured shift was compared for W.", "limits": "There is no silicon channel, gate metal or fixed charge, and the layer was put at the interface by hand. The potentials have no explicit long-range electrostatics. PET-MAD's energies favour large dipoles more than r²SCAN's do, so it probably exaggerates differences between layers. The slab's free faces can set its gap. The melt's height is fixed by an assumed volume for each oxide, which the added thickness mostly repeats.", "note": "This is one small glass. Its step scatters from glass to glass by 0.6 to 1.2 V, depending on the layer, so only the mean of many is a prediction. A state's shares are as the DFT code divides it among the atoms, and another division would give other shares.", "zero_of_the_shifts": "The blank only adds HfO₂ to HfO₂, which should shift nothing, yet its vacuum step lies 0.26 ± 0.05 V from that of the stack with no layer, for an unknown cause. So the zero of these shifts is unsure by about that much, and those from the blank were mostly more negative than the measured ones.", "threshold_shift_of_all_cells_V": {"mean": -0.614, "standard_error": 0.08, "cells": 126, "mean_from_the_stack_with_no_layer": -0.355}, "r2SCAN": {"vacuum_step_hafnia_less_silica_eV": -0.242, "slab_gap_eV": 2.823, "highest_filled_state_shares": {"O": 0.94, "Si": 0.0, "Hf": 0.05, "W": 0.0, "Na": 0.01}, "lowest_empty_state_shares": {"O": 0.35, "Si": 0.01, "Hf": 0.04, "W": 0.61, "Na": 0.0}, "threshold_shift_V": -1.097, "largest_force_left_eV_per_angstrom": 1.624, "dopants": {"Na": {"effective_coordination_number": 4.6, "oxygen_bond_angstrom": 2.384, "share_of_its_oxygens_on_Si": 0.0, "share_of_its_oxygens_on_Hf": 0.56}, "W": {"effective_coordination_number": 4.44, "oxygen_bond_angstrom": 1.817, "share_of_its_oxygens_on_Si": 0.15, "share_of_its_oxygens_on_Hf": 0.59}}, "Si_O_Si_bridges": 46, "oxygens_on_one_Si": 4, "O_O_bonds": 0}, "structure_from_the_learned_potentials": {"cell_angstrom": [10.5, 10.5, 31.0], "elements": "O Si O O O O Si O O O Si O O O Si O O Si O Si O Si O O O Si O Si Si O Si Si O O O O Si O O O O O Si O O O O O Si Si Si Si O O O O O O O O Si O O Si Si Si O O Si O Si O Hf O O O Hf Hf Hf O O O Hf Hf O O O Hf Hf O O Hf O O O O Hf O O Hf Hf Hf O O O O O O Hf O Hf O O O O O Hf O Hf Hf O Hf O Hf O O O O O O Hf O Hf O O O O O Hf Hf O O O O W O W W O O O O O O Na O O O O O Na O O W O O O O O W W", "tags": "101011110110010110111010100010111101110000100001001010100100000101101100222222211122122112121111122112221122211121212121212121212211221212111211111111111111111111111111111", "positions_angstrom": [[7.665, 2.033, 14.355], [9.276, 6.598, 9.174], [1.275, 10.233, 10.632], [2.996, 5.014, 5.457], [8.015, 2.239, 11.624], [8.715, 8.404, 12.168], [10.361, 4.821, 12.958], [10.055, 0.179, 12.721], [1.563, 6.036, 7.188], [8.579, 6.283, 10.603], [0.046, 0.612, 11.231], [9.256, 2.443, 7.742], [2.486, 1.594, 9.181], [7.512, 10.096, 13.655], [8.118, 1.306, 7.631], [9.17, 0.322, 10.401], [4.511, 4.93, 12.612], [5.619, 5.34, 8.728], [6.328, 0.363, 11.132], [2.732, 0.298, 10.171], [9.544, 3.479, 13.394], [3.418, 9.474, 7.711], [5.059, 2.713, 11.248], [8.483, 7.932, 8.656], [9.704, 9.031, 14.576], [4.455, 5.193, 6.16], [5.246, 6.572, 5.798], [1.819, 4.564, 6.524], [6.613, 0.762, 14.324], [4.248, 5.209, 7.818], [5.081, 1.185, 11.796], [1.156, 3.53, 10.568], [1.077, 5.008, 14.02], [0.404, 4.68, 11.448], [0.328, 7.123, 9.12], [6.759, 6.622, 12.585], [8.982, 9.571, 13.251], [2.746, 3.89, 10.778], [0.644, 3.569, 9.029], [4.739, 2.2, 7.874], [10.146, 8.079, 6.746], [4.772, 8.794, 7.135], [8.31, 6.844, 12.097], [6.522, 4.073, 8.209], [7.016, 1.912, 6.597], [3.622, 9.763, 9.314], [6.17, 6.789, 8.256], [5.35, 1.147, 13.389], [5.922, 2.996, 7.118], [5.887, 7.631, 6.882], [7.705, 1.032, 10.568], [8.675, 8.676, 7.23], [3.613, 0.592, 11.494], [8.685, 10.321, 7.279], [0.638, 2.127, 11.231], [0.257, 4.085, 6.421], [2.465, 3.141, 7.046], [9.329, 6.055, 13.078], [2.119, 8.528, 7.564], [7.323, 1.287, 9.045], [10.026, 3.853, 7.875], [3.101, 0.407, 6.978], [5.366, 3.873, 5.858], [5.959, 5.344, 13.224], [0.922, 7.451, 7.627], [8.056, 2.957, 13.07], [6.99, 4.138, 13.018], [9.201, 5.213, 8.275], [4.294, 4.14, 11.196], [5.15, 5.146, 10.24], [3.167, 1.871, 7.726], [7.318, 8.254, 6.392], [9.69, 2.399, 24.013], [8.335, 9.403, 25.474], [3.084, 5.898, 25.484], [8.334, 5.898, 25.475], [9.702, 5.898, 24.007], [7.033, 4.146, 25.113], [9.702, 9.4, 24.005], [9.631, 6.201, 21.717], [2.901, 9.274, 19.807], [6.811, 0.681, 19.629], [1.788, 7.648, 25.114], [7.039, 7.649, 25.105], [4.246, 5.78, 21.867], [8.276, 0.663, 23.523], [5.885, 2.401, 25.542], [0.148, 2.416, 20.32], [8.022, 7.711, 21.334], [3.026, 4.141, 23.533], [3.017, 1.34, 17.459], [1.78, 0.651, 25.121], [1.667, 2.371, 21.643], [1.744, 5.899, 21.685], [6.976, 5.871, 21.709], [4.28, 0.814, 19.948], [5.078, 9.446, 19.98], [0.632, 2.399, 25.543], [5.555, 4.146, 23.729], [5.488, 2.447, 20.07], [2.933, 4.097, 21.444], [4.45, 5.899, 24.011], [0.306, 4.146, 23.73], [5.894, 5.904, 25.533], [0.14, 2.5, 18.221], [9.335, 2.315, 21.923], [3.039, 7.651, 23.529], [5.554, 0.653, 23.729], [4.438, 2.4, 24.02], [4.15, 9.432, 21.936], [2.82, 0.591, 21.354], [6.753, 9.263, 21.291], [5.896, 9.397, 25.535], [9.548, 0.656, 20.05], [5.565, 7.65, 23.717], [1.475, 9.522, 21.76], [7.033, 0.652, 25.112], [6.846, 2.274, 21.605], [4.45, 9.4, 24.013], [0.361, 9.518, 20.067], [3.076, 2.402, 25.502], [2.807, 7.804, 21.341], [8.277, 4.14, 23.525], [7.911, 4.018, 21.48], [0.643, 5.902, 25.538], [4.199, 2.434, 21.867], [3.084, 9.402, 25.485], [4.448, 7.474, 20.0], [0.306, 0.653, 23.73], [3.025, 0.662, 23.534], [5.525, 5.741, 20.172], [1.436, 4.254, 19.909], [1.781, 4.146, 25.12], [8.326, 2.401, 25.493], [1.486, 0.906, 19.609], [0.317, 7.65, 23.72], [4.221, 4.096, 19.886], [8.29, 7.651, 23.52], [8.041, 0.527, 21.376], [8.614, 7.148, 18.162], [9.334, 9.351, 21.869], [0.642, 9.396, 25.536], [7.12, 6.983, 19.503], [9.138, 8.42, 19.576], [1.004, 4.662, 15.883], [1.492, 2.987, 16.199], [6.561, 0.591, 17.631], [0.353, 5.701, 20.364], [5.751, 9.477, 18.044], [8.271, 0.612, 17.282], [10.056, 5.958, 18.723], [7.28, 7.236, 16.56], [0.505, 0.655, 15.921], [6.77, 4.09, 19.814], [2.811, 7.872, 17.795], [9.806, 4.773, 16.274], [9.962, 7.941, 16.901], [6.066, 0.433, 15.779], [4.505, 7.848, 16.127], [1.096, 7.472, 20.004], [9.172, 2.475, 16.263], [0.784, 9.844, 17.9], [1.944, 5.795, 16.805], [5.626, 6.574, 16.355], [5.671, 5.524, 14.817], [5.827, 2.203, 17.906], [1.836, 8.593, 15.586], [5.219, 5.759, 17.854], [9.543, 4.178, 20.334], [0.334, 9.25, 16.038], [1.322, 1.243, 17.584]]}, "structure_after_r2SCAN": {"cell_angstrom": [10.5, 10.5, 31.0], "elements": "O Si O O O O Si O O O Si O O O Si O O Si O Si O Si O O O Si O Si Si O Si Si O O O O Si O O O O O Si O O O O O Si Si Si Si O O O O O O O O Si O O Si Si Si O O Si O Si O Hf O O O Hf Hf Hf O O O Hf Hf O O O Hf Hf O O Hf O O O O Hf O O Hf Hf Hf O O O O O O Hf O Hf O O O O O Hf O Hf Hf O Hf O Hf O O O O O O Hf O Hf O O O O O Hf Hf O O O O W O W W O O O O O O Na O O O O O Na O O W O O O O O W W", "tags": "101011110110010110111010100010111101110000100001001010100100000101101100222222211122122112121111122112221122211121212121212121212211221212111211111111111111111111111111111", "positions_angstrom": [[7.689, 2.066, 14.324], [9.276, 6.598, 9.174], [1.315, 10.261, 10.648], [2.996, 5.014, 5.457], [8.055, 2.341, 11.6], [8.856, 8.432, 12.178], [10.366, 4.888, 12.937], [10.177, 0.207, 12.748], [1.563, 6.036, 7.188], [8.573, 6.316, 10.599], [0.1, 0.656, 11.252], [9.256, 2.443, 7.742], [2.486, 1.594, 9.181], [7.69, 10.109, 13.652], [8.118, 1.306, 7.631], [9.214, 0.405, 10.422], [4.551, 5.026, 12.625], [5.619, 5.34, 8.728], [6.38, 0.431, 11.182], [2.774, 0.315, 10.194], [9.59, 3.533, 13.403], [3.418, 9.474, 7.711], [5.057, 2.732, 11.448], [8.483, 7.932, 8.656], [9.926, 9.025, 14.607], [4.455, 5.193, 6.16], [5.246, 6.572, 5.798], [1.819, 4.564, 6.524], [6.759, 0.709, 14.392], [4.248, 5.209, 7.818], [5.126, 1.176, 11.92], [1.184, 3.565, 10.572], [1.054, 5.218, 13.992], [0.424, 4.726, 11.431], [0.328, 7.123, 9.12], [6.772, 6.717, 12.569], [9.156, 9.565, 13.301], [2.779, 3.914, 10.787], [0.644, 3.569, 9.029], [4.739, 2.2, 7.874], [10.146, 8.079, 6.746], [4.772, 8.794, 7.135], [8.326, 6.91, 12.09], [6.522, 4.073, 8.209], [7.016, 1.912, 6.597], [3.622, 9.763, 9.314], [6.17, 6.789, 8.256], [5.415, 1.005, 13.506], [5.922, 2.996, 7.118], [5.887, 7.631, 6.882], [7.739, 1.1, 10.586], [8.675, 8.676, 7.23], [3.674, 0.59, 11.508], [8.685, 10.321, 7.279], [0.694, 2.168, 11.25], [0.257, 4.085, 6.421], [2.465, 3.141, 7.046], [9.302, 6.08, 13.066], [2.119, 8.528, 7.564], [7.323, 1.287, 9.045], [10.026, 3.853, 7.875], [3.101, 0.407, 6.978], [5.366, 3.873, 5.858], [6.009, 5.425, 13.234], [0.922, 7.451, 7.627], [8.087, 3.02, 13.076], [7.043, 4.224, 13.005], [9.201, 5.213, 8.275], [4.32, 4.161, 11.261], [5.173, 5.099, 10.234], [3.167, 1.871, 7.726], [7.318, 8.254, 6.392], [10.367, 1.837, 24.058], [9.012, 8.841, 25.519], [3.761, 5.337, 25.529], [9.011, 5.336, 25.52], [10.38, 5.336, 24.052], [7.71, 3.584, 25.158], [10.379, 8.838, 24.05], [10.273, 5.624, 21.757], [3.546, 8.755, 19.854], [7.775, 0.496, 19.569], [2.465, 7.086, 25.159], [7.716, 7.087, 25.15], [4.904, 5.252, 21.911], [8.953, 0.101, 23.568], [6.562, 1.839, 25.587], [0.855, 1.874, 20.384], [8.704, 7.188, 21.311], [3.703, 3.579, 23.578], [3.464, 1.241, 17.302], [2.457, 0.089, 25.166], [2.356, 1.783, 21.691], [2.391, 5.319, 21.792], [7.637, 5.357, 21.729], [5.085, 0.208, 20.019], [5.697, 8.792, 19.935], [1.309, 1.837, 25.588], [6.232, 3.584, 23.774], [6.196, 1.913, 20.157], [3.613, 3.53, 21.504], [5.127, 5.337, 24.056], [0.984, 3.584, 23.776], [6.572, 5.342, 25.578], [0.823, 2.05, 18.236], [10.027, 1.768, 21.942], [3.716, 7.089, 23.574], [6.231, 0.091, 23.774], [5.115, 1.838, 24.065], [4.859, 8.835, 21.956], [3.548, 0.008, 21.408], [7.457, 8.792, 21.131], [6.573, 8.835, 25.58], [10.336, 0.08, 20.101], [6.242, 7.088, 23.762], [2.164, 8.974, 21.817], [7.71, 0.09, 25.157], [7.527, 1.759, 21.729], [5.127, 8.839, 24.058], [1.055, 8.898, 20.11], [3.753, 1.84, 25.547], [3.494, 7.218, 21.429], [8.954, 3.578, 23.57], [8.597, 3.498, 21.531], [1.32, 5.34, 25.583], [4.869, 1.858, 21.912], [3.761, 8.84, 25.53], [5.043, 6.874, 19.996], [0.983, 0.091, 23.775], [3.702, 0.101, 23.579], [6.196, 5.184, 20.202], [2.132, 3.691, 19.984], [2.458, 3.584, 25.165], [9.004, 1.839, 25.538], [2.248, 0.379, 19.611], [0.994, 7.088, 23.765], [4.911, 3.544, 19.971], [8.967, 7.089, 23.565], [8.752, 0.026, 21.382], [9.272, 6.47, 18.099], [9.99, 8.793, 21.893], [1.319, 8.834, 25.581], [7.786, 6.418, 19.474], [9.88, 7.735, 19.607], [1.062, 4.796, 15.828], [1.398, 3.103, 15.844], [7.266, 0.294, 17.665], [1.036, 5.139, 20.442], [6.633, 9.15, 18.153], [8.904, 0.417, 17.06], [10.89, 5.479, 18.779], [7.694, 6.799, 16.678], [1.135, 0.301, 16.017], [7.465, 3.558, 19.873], [3.055, 7.379, 17.942], [9.894, 4.993, 16.529], [10.228, 7.706, 16.871], [6.47, 0.234, 15.884], [4.957, 7.583, 16.787], [1.847, 6.904, 20.109], [9.725, 2.418, 16.467], [1.437, 9.269, 17.884], [2.349, 5.626, 16.643], [6.015, 6.251, 16.551], [5.764, 5.598, 14.826], [6.383, 1.82, 17.998], [1.991, 8.161, 15.33], [5.806, 5.148, 17.898], [10.232, 3.621, 20.352], [0.666, 8.963, 16.004], [1.932, 0.722, 17.721]]}, "run_times": ["melt and quench of 2 cells with the learned potential PET-MAD, 64 runs (171 atoms): 2,325 to 6,696 s each on 4 vCPUs (AMD EPYC, Intel Xeon).", "r²SCAN relaxation, 127 runs (171 atoms): 141 to 1,203 s each on 16 vCPUs (AMD EPYC, Intel Xeon).", "HSE06 single point, 4 runs (171 atoms): 728 to 1,085 s each on 16 vCPUs (AMD EPYC, Intel Xeon)."]}